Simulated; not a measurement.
{"formula": "ZrPd6Pt", "space_group": "P4/mmm", "property": "electric field gradients and quadrupole couplings", "method": {"name": "r²SCAN", "program": "our DFT code", "known_error": "These runs use's own PAW data, which differ from the ground state's."}, "notes": ["The gradients are for atoms at rest. Vzz is the tensor's principal value of largest size. A coupling is the size of eQVzz/h, for the isotope's tabulated quadrupole moment Q (Stone, IAEA, INDC(NDS)-0833, 2021). A site's number counts its element's sites in the structure's order.", "Spin–orbit coupling is left out, which can move the gradients at and beside Pt. In our tests it moved some heavy elements' by next to nothing, and Bi's in Bi₂Se₃ by over half.", "We haven't compared a gradient at Pt with measurement, so the known error doesn't cover it."], "caution": "Some of these results are doubtful; see the notes after them.", "values": {"sites": {"Zr": {"Vzz_1e21_V_per_m2": -3.29, "asymmetry": 0.0, "isotope": "91Zr", "quadrupole_coupling_size_MHz": 14.0, "highest_NQR_line_MHz": 4.2}, "Pd1": {"Vzz_1e21_V_per_m2": 11.1, "asymmetry": 0.2, "isotope": "105Pd", "quadrupole_coupling_size_MHz": 178, "highest_NQR_line_MHz": 52.9}, "Pd2": {"Vzz_1e21_V_per_m2": -2.87, "asymmetry": 0.79, "isotope": "105Pd", "quadrupole_coupling_size_MHz": 45.8, "highest_NQR_line_MHz": 12.5}, "Pt": {"Vzz_1e21_V_per_m2": -3.95, "asymmetry": 0.0, "Vzz_axis": "along c"}}}, "structure": {"cell": {"a": 5.57, "c": 4.003}, "sites": [["Zr", "1a", 0, 0, 0], ["Pd", "2f", 0, 0.5, 0], ["Pd", "4k", 0.2504, 0.2504, 0.5], ["Pt", "1c", 0.5, 0.5, 0]], "relaxed_in": "r²SCAN", "starting_structure": "a calculated one from the Alexandria database"}, "ground_state": {"method": "r²SCAN", "program": "our DFT code", "energy_above_hull_meV_per_atom": 61, "magnetic_order": "none"}, "notes_on_the_results": {"notes": ["By Löwdin's projections in our DFT code, Pt's d orbitals hold 9.08 electrons, and dxy + dx²−y² − (dxz + dyz)/2 − dz² is −0.10, with z along the axis of Vzz. These counts move charge from anions to cations, so they compare only between sites with like neighbours, and to about 0.03 electron. A positive imbalance makes Vzz more positive, but uneven p orbitals, which aren't counted, often outweigh it.", "The gradient at Pd1, Pd2 and Pt is what is left of large parts that cancel. In our repeats of gradients over 0.3 × 10²¹ V/m² that passed our other checks, our DFT code's and VASP's sizes differed by over a quarter at 3 of 36 sites of Pd.", "At Zr, Pd1 and Pd2, a coarser mesh of k-points may change the gradient by up to a quarter, or by 0.04 × 10²¹ V/m² where it is small."]}, "run_times": {"this_property": ["Our DFT code, r²SCAN single point with electric field gradients (8 atoms, 3,146 k-points): 84 s on 4 vCPUs (Intel Xeon).", "Our DFT code, r²SCAN single point with electric field gradients on a coarser k-mesh as a check (8 atoms, 1,408 k-points): 71 s on 4 vCPUs (Intel Xeon).", "Our DFT code, r²SCAN single point (8 atoms, 686 k-points): 43 s on 4 vCPUs (Intel Xeon).", "Together these used 13 vCPU-minutes."]}}